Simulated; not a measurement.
{"what": "The passage of one Mn atom through monolayer 1H-TaS₂ with one Ta vacancy.", "series": ["Metals through monolayer 1H-TaS₂ with one Ta vacancy (the metal changes)", "Mn through openings in monolayer 1H-TaS₂ (the opening changes)", "Mn through sheets with one metal vacancy (the sheet changes)"], "method": "Plane-wave PAW DFT in our DFT code, with a smooth cutoff about 480 eV, Gaussian smearing of 0.1 eV, a dipole correction and a search for lower electronic states at each minimum and top. Structures, and every value that names no other method, are from rev-vdW-DF2 on a shifted 2×2 k-mesh, at its own lattice constant. The values of r²SCAN+rVV10, RPBE are single points at those structures, and not their own minima or saddles. RPBE has no dispersion. In our tests r²SCAN+rVV10 made cells of this sheet magnetic with no guest, which is probably false and makes that method's values noisy. Each value under energies includes the change that rev-vdW-DF2 gave on a shifted 4×4 k-mesh. The periodic cell is neutral, with one guest, and the sheet free-standing, with no substrate, metal film or field. Energies are static, with no zero-point or thermal terms, and with collinear spin and no spin–orbit coupling.", "search": "The learned potential PET-MAD-S 1.6 proposed the structures: it dropped the atom on up to ten spots of each face (or of one, where they're alike) and put it at 16 random places in the sheet, all within 2.5 Å of the defect's middle, and relaxed 8 ways through, of which 1 had its minima relaxed in DFT. The minima and tops given here were then relaxed in rev-vdW-DF2, with every atom free and the cell fixed, the tops by a climbing elastic band. The atom was also dropped into the widest channel in rev-vdW-DF2 itself. The path is the lowest over all those hops, which may be joined through copies by symmetry. Hops that looked far lower than the highest weren't climbed. No path was tried on which the atom stays behind in place of one of the sheet's, so a lower route may exist.", "lab_check": "The barriers are unchecked, as we found no measured one for a metal's passage through a known opening. Against related measurements, mostly on supported sheets or bulk crystals, r²SCAN+rVV10 missed two of our marks. Taking a top under the free atom's energy plus 0.3 eV as passable, it gave 4 of 5 reported outcomes (3 of them inferred with DFT's help), but not the only one that was blocked, Au at bilayer silica. For K on graphene it gave a binding 46% (0.46 eV) stronger, and a height just over 7% lower, than those on graphite, against marks of 25% and 7%. It met our marks on 6 bond lengths in graphene's holes (1.2% off on average; 4 are EXAFS fits of N-doped carbon powders) and on adatoms' sites and magnetism (5 of 6 right, but not Co's site).", "known_errors": "The search can miss a lower path or minimum. A second one, with other random starts and twice the effort, moved 5 of 58 random cases' barriers by over 0.1 eV: one down by 0.4 eV (53%), and four up by 8 to 14%. Another learned potential led DFT to a barrier over 0.1 eV lower in 2 of 27 (by 4 to 5%), and to such a deeper minimum in 1 of 28 (by 7% of its binding). Cells about twice as large moved 10 barriers by 0.05 eV on average (1.5% of their mean, but 45% of the smallest), and their binding energies by up to 7%, though the cases that depend most on the k-mesh weren't among them. In 4 cases VASP, on the same structures, differed by up to 0.02 eV in the barrier (at most 8%) and up to 0.13 eV in the binding energy (29% of that one).", "definitions": "A minimum counts if the guest has pulled none of the sheet's atoms from its place and lies within 3.3 Å of the defect's axis, or else only where no other was found. A landing is the lowest such one that an atom dropped from that side relaxed into, which can lie within the sheet, or at which the proposed paths stopped at over 2.1 Å from the middle on that side, if the way from there has the same top. A barrier is the path's top over that landing, so it leaves out the energy to get away again afterwards. The binding energy is the free atom's and the empty sheet's, less that of the deepest minimum that counts, which needn't lie on the path. A height is over the sheet's middle plane, as that lies about the atom. The solid metal is Mn started in its antiferromagnetic γ form, which in r²SCAN+rVV10 slides to bcc.", "empty_sheet": {"cell": "S32Ta15", "unstrained_lattice_constant_A": 3.325, "faces_are_alike": true, "widest_straight_channel_radius_to_the_nuclei_A": 1.86, "cell_moment_muB": {"rev-vdW-DF2": 0.0, "r²SCAN+rVV10": 0.96, "RPBE": 0.0}, "work_function_of_the_upper_face_eV": 5.86, "about": "This is the lowest form that was found from starts near the plain cut. One whose atoms have hopped to other sites could be lower.", "largest_move_as_the_opening_relaxed_A": 0.86}, "free_atom_moment_muB": {"rev-vdW-DF2": 5.0, "r²SCAN+rVV10": 5.0, "RPBE": 5.0}, "outcome": "From above the atom relaxes as far as it does from below, so no barrier was found on the way in. What holds it back is the depth of its minimum. Another drop stopped further out, at a height of 2.2 Å and 3.7 eV higher in rev-vdW-DF2, and the hop in from there wasn't climbed. In rev-vdW-DF2 the opening holds the atom 4.4 eV more tightly than the perfect sheet does, so getting away costs more than passing.", "energies": {"barrier_from_above_eV": {"rev-vdW-DF2": 0.0}, "binding_energy_eV": {"rev-vdW-DF2": 8.03, "r²SCAN+rVV10": 7.41, "RPBE": 7.26}, "deepest_minimum_over_the_solid_metal_eV": {"rev-vdW-DF2": -4.09}, "deepest_minimum_over_an_adatom_on_the_perfect_sheet_eV": {"rev-vdW-DF2": -4.41, "r²SCAN+rVV10": -4.06, "RPBE": -4.27}}, "agreement": {"binding_energy": "The 3 functionals span 0.77 eV (10% of rev-vdW-DF2's value), and agree on the sign."}, "landing_from_above": {"height_A": 0.0, "nearest_neighbours_A": {"S": [2.35, 2.35, 2.35, 2.35, 2.35, 2.35], "Ta": [3.25, 3.25, 3.27, 3.27, 3.28, 3.28]}, "guest_hirshfeld_moment_muB": 0.0, "guest_bader_charge_e": 0.84, "sheet_bonds_opened": ["S–S from 2.12 to 3.02 Å", "S–S from 2.13 to 3.04 Å"], "largest_move_of_a_sheet_atom_A": 0.77, "cell_moment_muB": {"rev-vdW-DF2": 0.0, "r²SCAN+rVV10": 1.41, "RPBE": 0.35}, "work_function_of_the_upper_face_eV": 6.11}, "structures": {"about": "Cartesian positions in Å, from rev-vdW-DF2, of the guest and of 24 of the sheet's atoms about its way.", "cell": [[13.302, 0.0, 0.0], [-6.651, 11.52, 0.0], [0.0, 0.0, 17.0]], "empty": ["S 1.64 -0.95 1.35", "S 1.39 -0.86 -0.76", "Ta -1.85 3.03 -0.14", "S -0.05 1.65 0.78", "S 0.00 1.89 -1.33", "S -1.63 4.79 1.53", "Ta 1.71 -3.12 0.14", "S 3.33 -3.81 -1.53", "Ta 3.54 0.04 0.10", "S 4.96 -0.98 -1.55", "Ta 1.81 3.04 -0.10", "S 3.31 1.97 1.58", "S 3.36 1.88 -1.58", "S 1.63 4.79 1.55", "S -4.95 -0.94 1.52", "S -3.30 -3.82 -1.52", "Ta -3.27 -0.07 -0.10", "S -1.78 -1.04 1.64", "S -1.80 -1.02 -1.65", "S -3.28 1.90 1.48", "S -3.36 1.91 -1.67", "Ta -1.69 -2.81 0.10", "S -0.03 -3.86 1.66", "S 0.01 -3.79 -1.48"], "landing_from_above": ["Mn -0.01 0.00 0.00", "S 1.56 -0.90 1.51", "S 1.56 -0.90 -1.51", "Ta -1.61 2.83 0.00", "S 0.00 1.80 1.52", "S 0.00 1.80 -1.52", "S -1.67 4.79 1.56", "Ta 1.64 -2.83 0.00", "S 3.31 -3.83 -1.56", "Ta 3.27 0.00 0.00", "S 4.97 -0.95 -1.57", "Ta 1.63 2.84 0.00", "S 3.32 1.92 1.55", "S 3.32 1.92 -1.55", "S 1.67 4.78 1.57", "S -4.98 -0.95 1.56", "S -3.31 -3.84 -1.57", "Ta -3.26 -0.02 0.00", "S -1.56 -0.90 1.52", "S -1.56 -0.90 -1.52", "S -3.33 1.92 1.54", "S -3.33 1.92 -1.54", "Ta -1.64 -2.83 0.00", "S 0.00 -3.83 1.55", "S 0.00 -3.83 -1.55"]}, "run_times": ["relaxation with rev-vdW-DF2 in our DFT code (3 atoms): 9 s on 8 vCPUs (AMD EPYC).", "starting structures, relaxed by the learned potential PET-MAD-S 1.6 (47 atoms): 48 s on 4 vCPUs (AMD EPYC).", "rev-vdW-DF2 relaxations in our DFT code, with searches for lower electronic states, 27 runs (47 to 48 atoms): 83 to 741 s each on 16 vCPUs (AMD EPYC).", "a search for resting places and paths, by the learned potential PET-MAD-S 1.6 (48 atoms): 330 s on 8 vCPUs (AMD EPYC).", "single points in our DFT code, with searches for lower electronic states, by rev-vdW-DF2, r²SCAN+rVV10, RPBE, 3 runs (1 to 48 atoms): 50 to 3,754 s each on 16 vCPUs (AMD EPYC).", "rev-vdW-DF2 relaxation of the solid metal in our DFT code (2 atoms): 14 s on 8 vCPUs (AMD EPYC)."]}